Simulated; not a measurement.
{"formula": "LaFe", "space_group": "R-3m", "property": "Bader charges", "method": {"name": "r²SCAN+rVV10, with Bader's analysis of the density", "program": "our DFT code", "known_error": "In our tests on over 100 crystals, our DFT code's and VASP's mean charges of an element differed by 0.01 e in the median, and by about 0.3 e at most, in perchlorates, where our DFT code's match a calculation with all the electrons."}, "notes": ["A Bader charge is not an oxidation state: in a salt it's usually smaller, and in an alloy it also counts how the atoms share the space.", "Our own script averages the atoms' charges, and gives any maximum of the density on a bond between two like atoms of a non-metal or metalloid to those atoms.", "Electrons between the atoms, as in an electride, count as an atom's unless the density has a maximum there.", "The remaining notes are on the crystal's structure and ground state.", "r²SCAN puts the magnetic metals Cr, Fe and Co too low in energy beside many of their compounds, so one that has been made can seem unstable, most of all where that element is among its competing phases.", "r²SCAN+rVV10 can give a metal moments that are too large, or that the real one lacks, and can choose the wrong order."], "caution": "The crystal's structure or ground state is in some doubt; see the notes after the results.", "structure": {"cell": {"a": 4.206, "c": 19.065}, "sites": [["La", "6c", 0, 0, 0.0963], ["Fe", "6c", 0, 0, 0.3234]], "relaxed_in": "r²SCAN+rVV10", "starting_structure": "a calculated one from the Alexandria database"}, "values": {"mean_charges_e": {"La": 0.8, "Fe": -0.8}, "mean_basin_volumes_Å3": {"La": 28.7, "Fe": 20.0}}, "ground_state": {"method": "r²SCAN+rVV10", "program": "our DFT code", "energy_above_hull_meV_per_atom": 224, "magnetic_order": "antiferromagnetic"}, "notes_on_the_results": {"notes": ["The remaining notes are on the crystal's structure and ground state.", "The crystal's relaxation moved far from the starting structure.", "The crystal's strongest bonds, judged by their lengths, formed layers before its relaxation, and now form a three-dimensional network."]}, "run_times": {"this_property": ["Our DFT code, r²SCAN+rVV10 single point with Bader charges (8 atoms, 1,323 k-points, spin-polarised): 41 s on 16 vCPUs (AMD EPYC)."]}}